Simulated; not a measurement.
{"formula": "Sr2RhF8", "space_group": "C2/m", "property": "band gap and magnetic moments under pressure", "method": {"name": "r²SCAN, from cells of slightly less and more volume with the shape and atoms relaxed, at 0 K", "program": "dft", "known_error": "In our tests of r²SCAN on nine mostly stiff crystals without moments, the gap's dE/d ln V was on average 1.0 eV from the measured one and its dE/dP 7 meV per GPa, though a soft crystal's error per GPa can be many times that, and those tests say nothing of a magnet's slopes."}, "notes": ["The remaining notes are on the crystal's structure and ground state.", "r²SCAN can choose the wrong magnetic order, or give one to a crystal that really has none."], "caution": "Some of these results are doubtful; see the notes after them.", "structure": {"cell": {"a": 10.079, "b": 7.609, "c": 4.692, "beta": 110.11}, "sites": [["Sr", "4i", 0.3386, 0, 0.6388], ["Rh", "2a", 0, 0, 0], ["F", "4i", 0.1143, 0, 0.758], ["F", "4i", 0.4088, 0, 0.1903], ["F", "8j", 0.1264, 0.1749, 0.2542]], "relaxed_in": "r²SCAN", "starting_structure": "a calculated one from the Alexandria database"}, "values": {"gap_slope_with_pressure_meV_per_GPa": -3.5, "gap_slope_with_log_volume_eV": 0.21, "least_direct_gap_slope_with_log_volume_eV": 0.13, "log_moment_slope_with_log_volume": 0.07, "hydrostatic_bulk_modulus_GPa": 60.5}, "ground_state": {"method": "r²SCAN", "program": "dft", "energy_above_hull_meV_per_atom": 19, "band_gap_eV": 0.45, "magnetic_order": "antiferromagnetic"}, "notes_on_the_results": {"notes": ["With 2% less and more volume (steps of 0.02 in ln V), and the shape and atoms relaxed, in the same magnetic order, the pressure changes by +1.28 and −1.14 GPa, which is a bulk modulus of 60.5 GPa. Each 1% of volume changes a by 0.31%, b by 0.44% and c by 0.29%, and the angles too.", "The r²SCAN gap changes by −4 meV when squeezed and by +4 meV when stretched, so dE/d ln V is 0.21 eV and dE/dP is −3.5 meV per GPa.", "The least direct gap changes by −3 meV when squeezed and by +2 meV when stretched, so its dE/d ln V is 0.13 eV and its dE/dP is −2.2 meV per GPa.", "The integral of the spin density's size, which is 0.10 μB per atom, changes by −0.14% when squeezed and by +0.13% when stretched, so d ln m/d ln V is 0.07.", "Its elastic constants didn't settle whether the structure is mechanically stable, and these results are for it with its symmetry kept.", "A slope of under 1 eV in the volume is within the method's error, so even its sign is unsure.", "The remaining notes are on the crystal's structure and ground state.", "Without a U, the gap in r²SCAN of a compound with moments on an open d shell can be several times too narrow.", "The ground state leaves out spin–orbit coupling, which is strong on Rh, and can change or remove the moments, and with them the order and any gap."]}, "run_times": {"this_property": ["r²SCAN relaxation in a fixed cell, 7 runs (22 atoms, 128 k-points, spin-polarised): from 21 s (3 steps) to 37 s (5 steps) on 16 vCPUs (AMD EPYC), summing to 3.5 min.", "r²SCAN single point with band energies, 3 runs (22 atoms, 128 k-points, spin-polarised): from 22 s (bands at 42 k-points) to 24 s (bands at 56 k-points) on 16 vCPUs (AMD EPYC), summing to 69 s.", "Together these used 74 vCPU-minutes."]}}